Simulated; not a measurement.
{"formula": "PtTe", "space_group": "R-3m", "property": "relaxed structure and ground state", "method": {"name": "OFR2", "program": "VASP 6.6.1", "in_general": "The crystal is relaxed with density functional theory in VASP, a plane-wave PAW code, using OFR2, a meta-GGA functional that takes the density's Laplacian in place of the orbitals' kinetic energy, with spin. DFT starts from a learned potential's guess (PET-MAD or PET-OMat) where that lies near the starting structure, and from the starting structure too where the guess goes far. A few collinear magnetic orders are tried wherever a moment survives, and the relaxation keeps the starting symmetry unless such an order lowers it. All this is at 0 K, for perfectly ordered crystals, without zero-point energy, spin–orbit coupling, a Hubbard U or long-range dispersion forces. VASP gives the energies, forces and stresses, and our own optimiser moves the atoms and the cell, with the stress corrected for the finite cutoff. In our tests 14 of 17 magnets with up to four atoms gave a result, for 4 to 38 core-hours each, and most larger ones hadn't after three hours on 16 CPUs. Its stress missed its energy's slope by enough to move the volumes of elemental H, Mn and Fe by 4 to 5%, and its forces on Zr were noisy by up to 0.08 eV/Å. Two elements that it doesn't take here converged in it to energies that seem too low by over 0.1 eV per atom, and a compound could do the same.", "caveats": ["In our tests this functional took one or more elements, which it isn't run on, to energies that seem too low by over 0.1 eV per atom. A compound could do the same."]}, "values": {"volume_Å3_per_atom": 22.86, "density_g_per_cm3": 11.72, "formation_energy_eV_per_atom": -0.366, "band_gap_eV": 0.0, "magnetic_order": "none"}, "structure": {"cell": {"a": 3.954, "c": 20.267}, "sites": [["Pt", "6c", 0, 0, 0.1303], ["Te", "6c", 0, 0, 0.4026]], "relaxed_in": "OFR2", "starting_structure": "a measured one from the Crystallography Open Database", "before_relaxation": {"space_group": "R-3m", "cell": {"a": 3.963, "c": 19.98}, "sites": [["Pt", "6c", 0, 0, 0.13], ["Te", "6c", 0, 0, 0.402]]}}, "measured": ["Measured at an unlisted temperature: a = 3.963 Å and c = 19.980 Å (Zeitschrift für Kristallographie 193, 217, 1990; COD 8104022). The relaxed volume is 1.0% larger. In the measured cell, the relaxed fractional coordinates put every atom within 0.02 Å of its measured place."], "notes_on_the_results": {"notes": ["Relaxed PtTe: space group R-3m, 4 atoms in the primitive cell, 22.86 Å³ per atom, 11.72 g/cm³", "Neighbours: Pt has 3 Te at 2.60 Å and 3 Pt at 2.72 Å. Te has 3 Pt at 2.60 Å.", "The strongest bonds, judged by their lengths, form layers, and the shortest contact between those is Te–Te at 3.62 Å.", "Formation energy: −0.366 eV per atom, from fcc Pt (space group Fm-3m) and trigonal Te (space group P3_121).", "Magnetism: no moments. No lower state came from starting with parallel spins.", "Band gap (OFR2): none, so it is a metal. The density of states at the Fermi level, averaged over about 0.1 eV, is 0.49 per eV per atom."]}, "run_times": {"this_calculation": ["VASP, OFR2 single point, 3 runs (4 atoms, light settings): from 39 s (64 k-points, spin-polarised) to 62 s (256 k-points, spin-polarised) on 4 vCPUs (AMD EPYC), summing to 2.4 min.", "The learned potential PET-OMat, finite-difference Hessian to precondition DFT's relaxation, 2 runs (4 atoms): 9 to 11 s each on 4 vCPUs.", "VASP, OFR2 relaxation, 2 runs (4 atoms, 4 steps): 2.2 min (242 k-points) and 4.0 min (1,323 k-points) on 16 vCPUs (AMD EPYC).", "VASP, OFR2 single point with band energies (4 atoms, 500 k-points, bands at 150 k-points): 91 s on 16 vCPUs (AMD EPYC).", "Together these used 2.2 vCPU-hours."]}}